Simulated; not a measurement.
{"formula": "YPtAs", "space_group": "P6_3/mmc", "property": "Seebeck coefficient against doping and temperature", "of": {"carriers": "holes"}, "method": {"name": "Boltzmann equation at a constant relaxation time, on HSE06's bands with spin–orbit coupling, as our own script fitted them to its levels and r²SCAN's", "program": "The DFT code and BoltzTraP2 26.3.1", "known_error": "In our tests on five undoped semimetals at 300 K, it had the wrong sign in two, and missed the measured coefficients by 8 to 79 μV/K, while it gave another, Fe₂VAl, a false gap of about 1 eV. In later tests with the DFT code on ScAs and WSi₂, whose bands overlap by over 1 eV, it had the right signs, and missed their small coefficients by up to 7 μV/K. Our only test on a doped crystal whose bands overlap by over 0.1 eV in r²SCAN was Cu₃SbSe₄, which is really a semiconductor, and there it missed measured coefficients by up to 370 μV/K."}, "notes": ["Each mass is that of one parabolic band with as many holes and the same conductivity or Seebeck coefficient. Those are of the holes alone, and count the undoped crystal's own among them.", "The values without an axis are for grains of all orientations side by side.", "While one sign of carrier conducts, the coefficient depends on how the relaxation time changes with energy, and not on its length. The second set of values has scattering in proportion to the density of states, which in doped crystals missed measurements by more, nearly always falling short, and sometimes had the wrong sign. Among undoped semimetals it had the measured sign in CoSi, NbP, NbAs, TaAs and ScAs, but on r²SCAN's bands not in Fe₂VAl.", "Doping only moves the Fermi level in the static crystal's bands, which is crude at 10²¹ per cm³. Phonon drag and polarons are left out, and whether the crystal can be so doped or so heated isn't calculated."], "caution": "Some of these results are doubtful; see the notes after them.", "structure": {"cell": {"a": 4.268, "c": 15.354}, "sites": [["Y", "2a", 0, 0, 0], ["Y", "2b", 0, 0, 0.25], ["Pt", "4f", "1/3", "2/3", 0.1346], ["As", "4f", "1/3", "2/3", 0.6172]], "relaxed_in": "r²SCAN", "starting_structure": "a calculated one from the Materials Project"}, "values": {"seebeck_coefficient_microvolt_per_K": null}, "ground_state": {"method": "r²SCAN", "program": "dft", "energy_above_hull_meV_per_atom": 0, "magnetic_order": "none"}, "notes_on_the_results": {"notes": ["The fit to HSE06's levels misses by more than our check allows. So the figures are only a guide, and aren't counted as this crystal's values.", "The bands are r²SCAN's, corrected by a fit to HSE06's own levels at 62 k-points. Near the edges the fit misses a point that is left out of it by about 30 meV, on average.", "The bands have an overlap of 1.29 eV, against an overlap of 1.20 eV in r²SCAN with spin–orbit coupling. A narrow gap or an overlap can change much with the method, and these results with it. HSE06 was made self-consistent on a thin k-mesh, which can widen a narrow gap by about 0.05 eV.", "Within 0.3 eV of their top, the valence bands have maxima at a point near k = (0, 0, 0.33) (2 valleys). Here k is in the reciprocal axes of the conventional cell. Near the valence band's top the fit misses one of HSE06's own levels by 35 meV, so a valley there may be only the fit's, and the holes' masses and coefficients may be well off. Valleys with a barrier of under 15 meV between them count as one.", "BoltzTraP2 interpolated the bands from 642 k-points that symmetry leaves distinct, and misses further points in and around the overlap by about 11 meV.", "If the real crystal has a gap, even HSE06 may leave it too narrow or closed, since the structure was relaxed without one, which can move the bonds that set it.", "The undoped crystal's own electrons and holes change the coefficient by 10 μV/K or more up to 10²¹ per cm³ at 300 K, up to 10²¹ at 600 K and up to 10²¹ at 900 K, and the second set's often at heavier doping and lower temperature too. Those values, of which some even have their sign reversed, hang on the overlap, and on giving electrons and holes the same relaxation time.", "The undoped values hang on the overlap, and the coefficient above all on the assumption that electrons and holes have the same relaxation time.", "No doping that was calculated gives the coefficient the carriers' own sign, so they have no power factor."]}, "run_times": {"this_property": ["r²SCAN+SOC single point with band energies, 12 runs (12 atoms, 300 k-points): from 23 s (bands at 17 k-points) to 69 s (bands at 83 k-points) on 16 vCPUs (AMD EPYC), summing to 8.2 min.", "Gaussian-process model of a hybrid's correction to the bands, 5 runs: 1 to 2 s each on 4 vCPUs (Intel Xeon), summing to 9 s.", "HSE06+SOC single point with band energies, 9 runs (12 atoms, 32 k-points, bands at 6 k-points, light settings): 3.7 to 4.9 min each on 32 vCPUs (AMD EPYC), summing to 41 min.", "BoltzTraP2, band interpolation and Boltzmann transport (12 atoms, 18 bands, 642 irreducible k-points): 35 s on 4 vCPUs (Intel Xeon).", "BoltzTraP2, band interpolation and search for valleys (12 atoms, 18 bands, 642 irreducible k-points): 24 s on 4 vCPUs (Intel Xeon).", "Together these used 24 vCPU-hours."]}}